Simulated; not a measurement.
{"formula": "TlLuBeS3", "space_group": "Cmcm", "property": "relaxed structure and formation energy", "method": {"name": "r²SCAN", "program": "our DFT code", "known_error": "On compounds other than oxides and halides in our tests, it missed measured formation enthalpies by 0.06 eV per atom and volumes by 1.6% on average. Its competing phases and elements may have used any of our builds. Put on one zero, their energies agreed within 0.13 meV per atom in nine of ten, but about one magnetic run in fifty ended in another state."}, "notes": ["A learned potential took the relaxation's first steps, and DFT finished it. No distortion of lower symmetry was looked for, except any that an order of spins or orbitals brings, so the crystal may be unstable against one.", "The values with spin–orbit coupling rest on a further run, with no atom moved. All the others leave it out. In our tests on six compounds, our DFT code and VASP differed by 0.01 eV per atom on average in the coupling's effect on the formation energy.", "The hull is built from a list of measured and predicted phases of these elements, in the same method. Most of those were relaxed by a learned potential and then loosely by DFT, which in a few left the potential's cell as it was.", "Without spin–orbit coupling, which lowers free atoms of Tl, Pb, Bi and Po, the cohesive energy is too high.", "A label such as S1 counts that element's sites, in the structure's order.", "Our list of phases has no other structure of this formula, so none was compared.", "The gap in r²SCAN is typically 20 to 30% too narrow, by our tests.", "With spin–orbit coupling a gap in r²SCAN is usually too narrow, so it needn't be nearer the real one than the gap without."], "structure": {"cell": {"a": 3.772, "b": 14.336, "c": 10.195}, "sites": [["Tl", "4c", 0, 0.2533, 0.25], ["Lu", "4a", 0, 0, 0], ["Be", "4c", 0, 0.5387, 0.25], ["S", "4c", 0, 0.9487, 0.25], ["S", "8f", 0, 0.3823, 0.5776]], "relaxed_in": "r²SCAN", "before_relaxation": {"source": "a calculated one from the Open Quantum Materials Database", "space_group": "Cmcm", "cell": {"a": 3.774, "b": 14.448, "c": 10.219}, "sites": [["Tl", "4c", 0, 0.2522, 0.25], ["Lu", "4a", 0, 0, 0], ["Be", "4c", 0, 0.537, 0.25], ["S", "4c", 0, 0.9479, 0.25], ["S", "8f", 0, 0.3834, 0.5788]]}}, "values": {"formation_energy_eV_per_atom": -1.469, "energy_above_hull_meV_per_atom": 60, "cohesive_energy_eV_per_atom": 4.65, "band_gap_eV": 2.67, "gap_is_direct": false, "least_direct_gap_eV": 2.84, "density_g_per_cm3": 5.84, "volume_Å3_per_atom": 22.97, "magnetic_order": "none", "formation_energy_with_spin_orbit_eV_per_atom": -1.44, "band_gap_with_spin_orbit_eV": 2.34, "least_direct_gap_with_spin_orbit_eV": 2.82, "dimensions_of_bonding": 3, "is_polar": false, "nearest_neighbours_Å": {"Be–S": 2.09, "Lu–S": 2.65, "Tl–S": 3.23}, "neighbours": {"Tl": "8 S (4 at 3.23, 2 at 3.38 and 2 at 3.82 Å), 2 Be at 3.61 Å and 2 Tl at 3.77 Å [1 more S at 4.37 Å]", "Lu": "6 S at 2.65 Å [LuS₆ octahedron, angles 84 to 96°]", "Be": "4 S (2 at 2.09 and 2 at 2.29 Å) [BeS₄ tetrahedron, angles 108 to 114°]", "S1": "2 Be at 2.29 Å (111° apart), 2 Lu at 2.65 Å and 2 Tl at 3.38 Å", "S2": "1 Be at 2.09 Å, 2 Lu at 2.65 Å and 3 Tl (2 at 3.23 and 1 at 3.82 Å)"}, "shortest_distances_of_other_pairs_Å": {"Lu–Be": 3.22, "Lu–Lu": 3.77, "Be–Be": 3.77}, "lowest_mixture_of_other_formulas": [{"formula": "TlLuS2", "space_group": "R-3m", "share_of_atoms": 0.667, "formation_energy_eV_per_atom": -1.683, "structure_is_from": "the Materials Project"}, {"formula": "BeS", "space_group": "F-43m", "share_of_atoms": 0.333, "formation_energy_eV_per_atom": -1.222, "structure_is_from": "the Materials Project"}], "energy_above_that_mixture_meV_per_atom": 60}, "notes_on_the_results": {"notes": ["Through its 8 S, Tl shares faces with 2 Tl, edges with 4 Tl, 6 Lu and 3 Be, and corners with 4 Lu and 4 Be. Through its 6 S, Lu shares edges with 6 Tl, 2 Lu and 4 Be, and corners with 4 Tl and 2 Lu (Lu–S–Lu 148°). Through its 4 S, Be shares edges with 3 Tl and 4 Lu, and corners with 4 Tl and 2 Be (Be–S–Be 111°).", "The formation energy is relative to hcp Tl, hcp Lu (ferromagnetic in r²SCAN, unlike the real metal; the moments lower that metal by about 25 meV per Lu atom), hcp Be and orthorhombic S₈.", "No moments survive from a start with parallel spins.", "The band gap is indirect, from the zone-boundary point k = (0, 1, 0) to a point near k = (0.5, 0.5, 0.33). The least direct gap lies at the zone-boundary point k = (0, 1, 0). Here k is in the reciprocal axes of the conventional cell."]}, "run_times": {"relaxation_and_ground_state": ["The learned potential PET-MAD, first guess at the structure, which DFT may not use (12 atoms): 14 s on 4 vCPUs (Intel Xeon).", "Our DFT code, r²SCAN single point, 2 runs (12 atoms): 9 s (24 k-points) and 20 s (48 k-points, spin-polarised) on 4 vCPUs (Intel Xeon).", "Our DFT code, r²SCAN relaxation (12 atoms, 48 k-points, 7 steps): 28 s on 4 vCPUs (Intel Xeon).", "Our DFT code, r²SCAN relaxation (12 atoms, 144 k-points, 2 steps): 8 s on 16 vCPUs (Intel Xeon).", "Our DFT code, r²SCAN single point with band energies (12 atoms, 48 k-points, bands at 67 k-points): 7 s on 16 vCPUs (Intel Xeon).", "Our DFT code, r²SCAN single point with band energies (12 atoms, 48 k-points, bands at 40 k-points): 20 s on 4 vCPUs (Intel Xeon).", "Our DFT code, r²SCAN+SOC single point with band energies, 2 runs (12 atoms, 24 k-points): 10 s (bands at 12 k-points) and 20 s (with a search for the band edges over many further k-points) on 16 vCPUs (Intel Xeon).", "Together these used 18 vCPU-minutes."]}}